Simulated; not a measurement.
{"formula": "Y6C2Se2S", "space_group": "C2/m", "property": "orbital make-up of the electronic states", "method": {"name": "r²SCAN, with Löwdin's projections of the states", "program": "our DFT code", "known_error": "In our tests on 61 crystals, our DFT code and VASP agreed within 0.05 eV on a centre and 1 point on a share nine times in ten, but another choice of orbitals often changes a share by 10 to 60% of itself, and typically moves a centre by 0.1 eV, or by 0.3 for an early metal's d and 0.7 for a metal's p."}, "notes": ["Our DFT code projects the states on free atoms' orbitals, made orthogonal by Löwdin's method, and our own script averages over energy, so counts and shares are approximate.", "A shell's centre is the mean energy of the middle 80% of its filled states, over all its element's atoms, and its marks are the means around their 10% and 90% points. Its count includes its share of the bonds, so a formally empty shell has one too.", "Energies are from the Fermi level, and states are counted down to −17 eV. A shell may have gaps between its marks, so its centre is a mean and needn't be a level. Weight in a distant band can pull a mark far out, and the centre too.", "Densities of states are of both spins, and are converged to about 5%, except beside narrow peaks and in dips. Those at the Fermi level are averaged over about 0.1 eV, so beside a steep edge they take in its tail.", "The rest of the states lies in shells that aren't named, such as most elements' outer s, or in no orbital, as between the atoms. Most metals' empty p shells aren't projected on, so their neighbours' counts and shares take in part of that weight.", "The d shell of Y is wide enough to take in part of the neighbours' states, so its weight in the filled states and at the Fermi level can be too high.", "These states are calculated without spin–orbit coupling, which would split Se 4p."], "values": {"filled_shells": {"Y 4d": {"electrons_per_atom": 2.0, "centre_eV": null, "lower_mark_eV": null, "upper_mark_eV": -0.4}, "C 2p": {"electrons_per_atom": 3.4, "centre_eV": -2.27, "lower_mark_eV": -2.9, "upper_mark_eV": -1.9}, "Se 4p": {"electrons_per_atom": 4.6, "centre_eV": -4.58, "lower_mark_eV": -5.7, "upper_mark_eV": -3.3}, "S 3p": {"electrons_per_atom": 4.6, "centre_eV": -5.22, "lower_mark_eV": -5.9, "upper_mark_eV": -4.0}}, "states_at_the_fermi_level_per_eV_per_atom": 0.3, "mean_states_per_eV_per_atom_in_ranges_from_the_fermi_level": {"−1.5 to 0 eV": 0.24, "−0.3 to 0 eV": 0.26, "0 to 0.3 eV": 0.39, "0 to 1.5 eV": 0.43}, "shares_at_the_fermi_level_percent": {"Y 4d": 84, "C 2p": 5, "Se 4p": 3, "S 3p": 1, "the rest": 7}, "states_at_the_fermi_level_per_eV_per_atom_of_its_element": {"Y 4d": 0.47, "C 2p": 0.076, "Se 4p": 0.053, "S 3p": 0.036}}, "structure": {"cell": {"a": 6.569, "b": 11.417, "c": 6.799, "beta": 107.6}, "sites": [["Y", "4i", 0.2958, 0, 0.7847], ["Y", "8j", 0.2467, 0.1785, 0.2132], ["C", "4g", 0, 0.3307, 0], ["Se", "4h", 0, 0.1585, 0.5], ["S", "2a", 0, 0, 0]], "relaxed_in": "r²SCAN", "starting_structure": "a calculated one from the Alexandria database"}, "ground_state": {"method": "r²SCAN", "program": "our DFT code", "energy_above_hull_meV_per_atom": 12, "magnetic_order": "none"}, "notes_on_the_results": {"notes": ["Part of Y 4d lies far down, among the s bands, which pull its lower mark down to −9.5 eV, and can pull its centre too, which comes out at −3.12 eV, so neither is given as a value.", "Within 1.5 eV of the Fermi level the density of states, per eV and atom and averaged over about 0.1 eV, is highest (0.64) at −0.65 eV. It stays above half of that from −0.88 to −0.43 eV. Unaveraged, it is under 0.002, as in a gap or a very light band, from about −1.74 to −1.14 eV."]}, "run_times": {"this_property": ["Our DFT code, r²SCAN single point with density of states (11 atoms, 294 k-points, 1,440-point k-mesh for the density of states): 43 s on 16 vCPUs (AMD EPYC)."]}}